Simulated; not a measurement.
{"formula": "MnTiSnO6", "space_group": "P4_2nm", "property": "effective masses", "method": {"name": "r²SCAN+U without spin–orbit coupling or phonons, as the bare bands' conductivity masses, averaged over each edge's carriers at 300 K", "program": "The DFT code and BoltzTraP2 26.3.1", "known_error": "We have no test on magnets, whose masses depend strongly on the functional and the U."}, "notes": ["A carrier's mass is the harmonic mean over directions.", "The distance to the next band is the least at one k-point, among the states within 0.1 eV of the edge.", "The moments are held in their order, which a real crystal may have lost at 300 K. Another order, even of nearly the same energy, can halve or double a heavy mass.", "These masses can depend strongly on the U, and with the same U two codes differed by a quarter in one of our tests. Real carriers in such a crystal may hop as small polarons, which are left out.", "The remaining notes are on the crystal's structure and ground state.", "In our tests on oxides, the gap in r²SCAN with a U missed measured ones by 0.5 eV on average, and was about as often too wide as too narrow.", "r²SCAN+U can choose the wrong magnetic order, or give one to a crystal that really has none."], "caution": "Some of these results are doubtful; see the notes after them.", "values": {"electron_mass_mₑ": 1.2, "electron_masses_by_direction_mₑ": {"in the ab plane": 0.89, "along c": 3.0}, "electron_density_of_states_mass_mₑ": 1.2, "effective_density_of_conduction_states_at_300_K_per_cm3": 3.4e+19, "distance_to_the_next_conduction_band_of_its_spin_eV": 0.13, "hole_mass_mₑ": 1.7, "hole_masses_by_direction_mₑ": {"in the ab plane": 1.6, "along c": 1.9}, "hole_density_of_states_mass_mₑ": 1.7, "effective_density_of_valence_states_at_300_K_per_cm3": 5.4e+19, "distance_to_the_next_valence_band_of_its_spin_eV": 0.32}, "structure": {"cell": {"a": 4.589, "c": 9.057}, "sites": [["Mn", "2a", 0, 0, 0], ["Ti", "2a", 0, 0, 0.333], ["Sn", "2a", 0, 0, 0.6662], ["O", "4c", 0.1846, 0.1846, 0.1633], ["O", "4c", 0.1959, 0.1959, 0.8431], ["O", "4c", 0.2052, 0.2052, 0.4931]], "relaxed_in": "r²SCAN+U (U = 1.7 eV on Mn and 1.4 eV on Ti)", "starting_structure": "a calculated one from the Alexandria database"}, "ground_state": {"method": "r²SCAN+U", "program": "dft", "energy_above_hull_meV_per_atom": 44, "magnetic_order": "antiferromagnetic"}, "notes_on_the_results": {"notes": ["The gap of these bands, 1.43 eV, is well under HSE06's, 2.52, but HSE06 can overstate the gaps of such compounds, so either may be the nearer.", "The magnetic cell is twice as large as the crystal's primitive cell. That folds the bands, so the next band can be the same one, brought from another wavevector."]}, "run_times": {"this_property": ["r²SCAN+U single point with band energies, 5 runs (36 atoms, 100 k-points, spin-polarised): from 50 s (bands at 20 k-points) to 5.0 min (bands at 320 k-points) on 16 vCPUs (AMD EPYC), summing to 13 min.", "BoltzTraP2, band interpolation and Boltzmann transport (36 atoms, 8 bands, 191 irreducible k-points): 4 s on 4 vCPUs (AMD EPYC).", "Together these used 3.5 vCPU-hours."]}}